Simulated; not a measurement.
{"formula": "Ba2Zr7O16", "space_group": "R-3", "property": "point defect", "of": {"defect": "K on Ba's site"}, "method": {"name": "r²SCAN supercell at one k-point, searched from several starting structures in PBEsol, relaxed in VASP, given its energies by single points in our DFT code, corrected for its size, and set against HSE06's band edges", "program": "VASP 6.6.1 for the supercells' structures, with our DFT code for their energies, our DFT code for the band edges and the permittivity, and pydefect 0.10.1 for the correction", "known_error": "Twenty-four acceptors' levels were 0.26 eV from measured ones on average, and mostly too deep; formation energies were 0.5 eV off for Schottky and Frenkel pairs, nearly all in halides, and a like calculation of neutral oxygen vacancies was 0.8 eV off. All those tests but the oxygen vacancies' had VASP's energies for the supercells, and not our DFT code's. The cells weren't relaxed again in our DFT code, which would usually change the energies only slightly."}, "notes": ["Charges from +3 to −1 were calculated, in a supercell of 75 atoms whose images lie 9.8 Å apart. There, at one mean-value k-point, away from Γ, VASP relaxed 16 defect structures with PBEsol, and then, with r²SCAN, the best at each charge that the defect held. A relaxation stops, often at its first step in the second functional, once it is predicted to gain under 4 meV more in the first or 8 meV in the second, and that gain is counted. One that runs out of steps may have up to 50 meV left. The size correction (after Kumagai and Oba) uses a static permittivity of 21 to 24 by axis.", "This K has no valence electron left to give once the defect's charge is −1, so at +1 the further holes are on the host's atoms. Only the nearest neighbours are listed, so longer bonds may be left out. HSE06 often makes so wide a gap too narrow, by a few tenths of an eV or, in the widest, by over 2 eV, so levels may lie further from one edge or both than is given, and one just inside the true gap may be missed. The edges' error also passes into the formation energies of charged states, and of those with a shallow or localised carrier.", "The remaining notes are on the crystal's structure and ground state.", "The gap in r²SCAN is typically 20 to 30% too narrow, by our tests."], "caution": "Some of these results are doubtful; see the notes after them.", "structure": {"cell": {"a": 6.479, "c": 27.197}, "sites": [["Ba", "6c", 0, 0, 0.3337], ["Zr", "3a", 0, 0, 0], ["Zr", "18f", 0.0021, 0.3689, 0.8837], ["O", "6c", 0, 0, 0.2342], ["O", "6c", 0, 0, 0.4315], ["O", "18f", 0.0054, 0.2693, 0.9551], ["O", "18f", 0.0132, 0.2889, 0.1374]], "relaxed_in": "r²SCAN", "starting_structure": "a calculated one from the Materials Project"}, "values": {"host_band_gap_eV": 5.42, "stable_charges": [-1], "further_charges_may_be_stable": true, "transition_levels": [], "formation_energy_with_fermi_level_at_valence_band_top_eV": {"-1": 2.01}, "formation_energy_with_fermi_level_in_mid_gap_eV": -0.7, "growth_for_these_energies": {"favours_the_defect": "most", "chemical_potentials_from_elements_at_0_K_eV": {"K": -2.17, "Ba": -5.65}, "in_equilibrium_with": ["the phases into which the crystal would decompose, in its place", "O₂ gas at 1000 K and 1 bar", "solid ZrO₂ from the Materials Project", "solid BaZrO₃ from the Materials Project", "solid K₄Zr₅O₁₂ from the Materials Project"]}}, "ground_state": {"method": "r²SCAN", "program": "our DFT code", "energy_above_hull_meV_per_atom": 34, "magnetic_order": "none"}, "notes_on_the_results": {"notes": ["Aligned by the mean electrostatic potential, HSE06's valence-band top lies 0.71 eV below r²SCAN's, and its conduction-band bottom 0.41 eV above r²SCAN's, whose gap is 4.30 eV with the supercell's settings. Unless it is said below, a deep level stays put while those edges move, so its depth changes by that edge's shift.", "The formation energies and levels are from single points in our DFT code with r²SCAN, at the same k-point, on the structures that VASP relaxed: the perfect cell's and the defect's at charges of +3, +2, +1, 0 and −1, and also as the trapped hole distorts it. The elements' energies are our DFT code's too, as the chemical potentials are. The structures, the spins, the orbitals that decide which states count and the relaxation that follows a capture are VASP's. So are r²SCAN's own gap and band edges above.", "At a charge of −1, it has 8 O at 2.68 to 2.78 Å, where Ba had 8 O at 2.66 to 2.71 Å. At a charge of +1, it has 7 O at 2.71 to 2.74 Å, where Ba had 8 O at 2.66 to 2.71 Å (of which 1 O is now 3.68 Å away), and one O atom has moved 1.5 Å away from the defect's site, and two O have formed a bond of 1.50 Å.", "These energies put the crystal 34 meV per atom above its competing phases of other formulas, so it is taken as level with them, which narrows the chemical potentials' range or fixes them.", "The following capture's numbers are only for information, and aren't settled, since the energy of one of its two charges isn't. At a charge of 0 the defect can capture an electron from the conduction-band bottom, which frees 4.53 eV. The atoms then move, by 2.6 amu^½ Å in mass-weighted distance, and give 1.16 eV to phonons, so the emission peaks at 3.37 eV. Of that relaxation, 0.33 eV is the correction for the cell's size, mostly for the ions' polarisation beyond it. The motion and its forces are only those within the cell. By the forces that set off that motion, the phonons' mean energy is 49 meV, and so the Huang–Rhys factor is 24. That makes the band 0.56 eV wide at half its height in the cold, and 0.65 eV at 300 K. The two states' parabolas cross 2.4 eV up, which is the classical barrier to capture without light. Any error in HSE06's gap passes into these energies. This capture is at the level (0/−1), 0.90 eV above the valence-band top and 4.53 eV below the conduction-band bottom. That isn't among the levels above, since the state at a charge of 0 misses being stable by 0.25 eV where it comes nearest. In that state the hole traps itself. 75% of its orbital is on one O. The O's 2 bonds to Zr, of 2.02 to 2.09 Å, lengthen by 0.16 Å, its bond to Ba, of 2.69 Å, lengthens by 0.07 Å, and its bond to K, of 2.74 Å, lengthens by 0.03 Å.", "At a charge of +1, but for the move of the valence-band top to HSE06's, holes are bound hardly more deeply than in the perfect crystal, if at all, and may lie on the host. So that charge isn't counted. Whether a charge more positive than −1 is stable isn't known, since that turns on an energy that this method can't give.", "These numbers aren't settled, and are only for information. With the Fermi level at the valence-band top, the formation energy came out at −0.28 eV at a charge of +1 and 1.11 eV at 0. Counted from the valence-band top, the runs put the level (+1/−1) at 1.15 eV.", "O₂ is taken as no richer than at 1000 K and 1 bar, and all else is at 0 K. With the Fermi level less than 3.41 eV below the conduction-band bottom its energy is below zero, so it would form until it had pushed the Fermi level back."]}, "run_times": {"this_property": ["Our DFT code, r²SCAN single point (25 atoms, 32 k-points): 13 s on 4 vCPUs (Intel Xeon Platinum 8259CL).", "Our DFT code, HSE06 single point with band energies (25 atoms, 25 k-points, bands at 4 k-points): 82 s on 16 vCPUs (AMD EPYC).", "Our DFT code, r²SCAN single point with band energies (25 atoms, 81 k-points, bands at 4 k-points): 16 s on 4 vCPUs (AMD EPYC).", "Our DFT code, r²SCAN DFPT Γ-point phonons, permittivity and Born charges with their ground state (25 atoms, 32 k-points, further k-points of its own for the field's response): 55 s on 16 vCPUs (Intel Xeon).", "pydefect, finite-size charge corrections, 26 runs: 2 to 5 s each on 4 vCPUs (AMD EPYC), summing to 68 s.", "Our DFT code, r²SCAN single point, 7 runs (75 atoms, 1 k-point): from 19 s (charged cell) to 45 s (spin-polarised, charged cell) on 4 vCPUs (Intel Xeon), summing to 3.2 min.", "Our DFT code, r²SCAN single point with band energies (25 atoms, 81 k-points, bands at 13 k-points): 45 s on 4 vCPUs (Intel Xeon).", "Its runs, timed or not, include those on the perfect crystal, and any on an element, but not those behind its hull of competing phases."]}}